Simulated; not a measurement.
{"formula": "B2O3", "space_group": "P3_121", "property": "band gap under pressure", "method": {"name": "r²SCAN, from cells of slightly less and more volume with the shape and atoms relaxed, at 0 K", "program": "dft", "known_error": "In our tests of r²SCAN on nine mostly stiff crystals without moments, the gap's dE/d ln V was on average 1.0 eV from the measured one and its dE/dP 7 meV per GPa, though a soft crystal's error per GPa can be many times that."}, "notes": ["The remaining notes are on the crystal's structure and ground state.", "The gap in r²SCAN is typically 20 to 30% too narrow, by our tests."], "values": {"gap_slope_with_pressure_meV_per_GPa": 48.0, "gap_slope_with_log_volume_eV": -2.08, "least_direct_gap_slope_with_log_volume_eV": -2.61, "hydrostatic_bulk_modulus_GPa": 43.2}, "measured": ["Measured on B2O3 (amorphous): bulk modulus 13 GPa (adiabatic).", "Measured on B2O3 (amorphous): bulk modulus 12.83 GPa (adiabatic, from measured elastic constants, Brillouin scattering).", "Measured on B2O3 (amorphous, glass): bulk modulus 14.2 GPa (ultrasonic)."], "structure": {"cell": {"a": 4.344, "c": 8.388}, "sites": [["B", "6c", 0.1675, 0.3973, 0.8914], ["O", "3a", 0.8403, 0, "1/3"], ["O", "6c", 0.1441, 0.5458, 0.4621]], "relaxed_in": "r²SCAN", "starting_structure": "a measured one from the Crystallography Open Database"}, "ground_state": {"method": "r²SCAN", "program": "dft", "energy_above_hull_meV_per_atom": 0, "band_gap_eV": 7.35, "magnetic_order": "none"}, "notes_on_the_results": {"notes": ["With 2% less and more volume (steps of 0.02 in ln V), and the shape and atoms relaxed, the pressure changes by +0.93 and −0.80 GPa, which is a bulk modulus of 43.2 GPa. Each 1% of volume changes a by 0.16% and c by 0.68%.", "The r²SCAN gap changes by +41 meV when squeezed and by −42 meV when stretched, so dE/d ln V is −2.08 eV and dE/dP is 48.0 meV per GPa.", "The least direct gap changes by +51 meV when squeezed and by −53 meV when stretched, so its dE/d ln V is −2.61 eV and its dE/dP is 60.4 meV per GPa."]}, "run_times": {"this_property": ["r²SCAN relaxation in a fixed cell, 5 runs (15 atoms, 375 k-points): from 10 s (4 steps) to 32 s (6 steps) on 16 vCPUs, summing to 89 s.", "r²SCAN single point with band energies, 3 runs (15 atoms, 81 k-points, bands at 49 k-points): 8 s each on 4 vCPUs (AMD EPYC), summing to 24 s.", "Together these used 25 vCPU-minutes."]}}